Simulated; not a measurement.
{"formula": "CsInSnBr6", "space_group": "P312", "property": "Mössbauer parameters", "of": {"nucleus": "119Sn"}, "method": {"name": "r²SCAN+rVV10", "program": "dft", "known_error": "In our tests its isomer shifts missed 27 measured ones by 0.12 mm/s on average, and its splittings were typically a quarter off, and too large for tin(II)."}, "notes": ["The parameters are for atoms at rest. Velocities are for the γ ray of 23.87 keV. The splitting has the sign of eQVzz, for the excited level's tabulated quadrupole moment Q of −132 mb (Stone, IAEA, INDC(NDS)-0833, 2021).", "The isomer shift is against CaSnO₃ or SnO₂, from the density at the nucleus by a straight line that is fitted to the measured shifts of 27 sites. How well it ranks similar crystals hasn't been tested.", "Spin–orbit coupling is left out, which can move the gradients at and beside In and Sn. In our tests it moved some heavy elements' by next to nothing, and Bi's in Bi₂Se₃ by over half.", "The remaining notes are on the crystal's structure and ground state.", "The gap of a halide in r²SCAN+rVV10 is typically 25 to 35% too narrow, by our tests."], "structure": {"cell": {"a": 7.374, "c": 7.767}, "sites": [["Cs", "1a", 0, 0, 0], ["In", "1d", "1/3", "2/3", 0.5], ["Sn", "1f", "2/3", "1/3", 0.5], ["Br", "6l", 0.0291, 0.3828, 0.2949]], "relaxed_in": "r²SCAN+rVV10", "starting_structure": "a calculated one from the Alexandria database"}, "values": {"sites": {"Sn": {"isomer_shift_mm_per_s": 4.28, "quadrupole_splitting_mm_per_s": -0.11, "Vzz_1e21_V_per_m2": 1.33, "asymmetry": 0, "Vzz_axis": "along c"}}}, "ground_state": {"method": "r²SCAN+rVV10", "program": "dft", "energy_above_hull_meV_per_atom": 70, "magnetic_order": "none"}, "notes_on_the_results": {"notes": ["By Löwdin's projections, Sn's valence shell holds 1.97 s and 1.41 p electrons, of which the p orbital along the axis of Vzz holds 0.46 electrons, and the two across it 0.48 each on average. These counts move charge from anions to cations, so they compare only between sites with like neighbours, and to about 0.03 electron. In our tests an imbalance of under 0.2 electron followed the gradient poorly. In a few test crystals an s electron was worth about +3.6 mm/s of shift, and a p electron −0.4."]}, "run_times": {"this_property": ["r²SCAN+rVV10 single point with electric field gradients (9 atoms, 5×5×5 k-mesh): 34 s on 4 vCPUs (Intel Xeon).", "r²SCAN+rVV10 single point (9 atoms, 5×5×5 k-mesh): 45 s on 4 vCPUs (Intel Xeon).", "Together these used 5.3 vCPU-minutes."]}}